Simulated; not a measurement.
{"formula": "Sr2CoTiO6", "space_group": "Fm-3m", "property": "refractive index and optical absorption", "method": {"name": "r²SCAN+U by independent particles, moved to HSE06's gap, without excitons, local fields, phonons or spin–orbit coupling", "program": "dft", "known_error": "We have no test on magnets, and in our tests on 54 other crystals with direct gaps over 1.2 eV, it missed the refractive index measured below the gap by 3% on average."}, "notes": ["The onsets share the error of HSE06's gap. In our tests on 44 magnetic insulators of 3d metals, HSE06 missed the measured gap, mostly an edge of absorption, by 0.7 eV on average, and was usually too wide.", "The remaining notes are on the crystal's structure and ground state.", "In our tests on oxides, the gap in r²SCAN with a U missed measured ones by 0.5 eV on average, and was about as often too wide as too narrow.", "r²SCAN+U can choose the wrong magnetic order, or give one to a crystal that really has none."], "caution": "Some of these results are doubtful; see the notes after them.", "values": {"refractive_index_at_long_wavelengths": 2.59, "electronic_permittivity": 6.73, "refractive_index_at_589_nm": 3.02, "abbe_number": null, "onset_of_direct_absorption_at_1_per_μm_eV": 2.38, "onset_above_band_gap_eV": 0.46, "onset_of_direct_absorption_at_10_per_μm_eV": 2.56, "direct_absorption_at_589_nm_per_μm": 0.05, "efficiency_of_an_ideal_solar_cell_0.5_μm_thick_by_direct_absorption_percent": 13.0}, "structure": {"cell": {"a": 7.657}, "sites": [["Sr", "8c", 0.25, 0.25, 0.25], ["Co", "4a", 0, 0, 0], ["Ti", "4b", 0.5, 0.5, 0.5], ["O", "24e", 0.2455, 0, 0]], "relaxed_in": "r²SCAN+U (U = 2.3 eV on Co and 1.4 eV on Ti)", "starting_structure": "a calculated one from the Alexandria database"}, "ground_state": {"method": "r²SCAN+U", "program": "dft", "energy_above_hull_meV_per_atom": 39, "magnetic_order": "antiferromagnetic"}, "notes_on_the_results": {"notes": ["Every transition is moved up by 0.97 eV, which makes the least direct gap 1.92 eV, as in HSE06. That is also its band gap.", "The transition across r²SCAN+U's least direct gap is forbidden or nearly so: its Kane energy 2|p|²/m is under 0.01 eV. The first transition at that point whose mean Kane energy is 1 eV or more lies 0.66 eV higher.", "Direct absorption that is under 1 per μm, but can still matter in a thick piece, begins at the least direct gap of 1.92 eV.", "The polarisations' onsets lie close together: their spread, from where one reaches 1 per μm to where all do, is 0.06 eV.", "Up to 9 eV, the mean ε₂, smoothed, has peaks of 9.7 at 3.1 eV, 12 at 5.9 eV and 2.5 at 7.2 eV.", "Light of 589 nm lies above the direct gap, so the index there is the real part of a complex one, which we haven't tested and which can change fast with the wavelength. The mean index rises by 0.8706 from 656 to 486 nm, for an Abbe number of 2.3, which doesn't count, since the crystal absorbs at or near those wavelengths.", "Sunlight (AM1.5G) offers 16.5 mA/cm² above the band gap of 1.92 eV, of which a film 500 nm thick on a mirror, with no reflection at its front, absorbs 8.8. With only the radiative loss of a perfect absorber with that gap, a film's efficiency would be 13.0%. That is as uncertain as the absorption near the edge.", "The shift exceeds the gap that it corrects, so the strength of the absorption near the edge is uncertain. Where that absorption is strong, the index is uncertain too, even at long wavelengths. In a magnet one shift for all transitions is crude, and those within an ion's own shell, which colour many such crystals, are missing. Its magnetic order, with its orbitals, has less symmetry than the given structure, and so adds to any difference between polarisations. Domains, or warmth, would average that part out.", "The order of its spins splits polarisations that the given structure makes alike, so the spread of the onsets is unsure, and the birefringence may owe something to that order."]}, "run_times": {"this_property": ["HSE06 single point (20 atoms, 32 k-points, spin-polarised): 67 s on 16 vCPUs (AMD EPYC).", "r²SCAN+U single point with independent-particle optics, 2 runs (20 atoms, 256 k-points, spin-polarised): 49 s (1 k-point for the optics, 65 empty bands) and 37 min (93 empty bands) on 16 vCPUs (AMD EPYC).", "Together these used 10 vCPU-hours."]}}